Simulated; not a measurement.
{"formula": "Hf2Rh3", "space_group": "C2/m", "property": "optical response and colour of a metal", "method": {"name": "r²SCAN", "program": "dft", "known_error": "In our tests on 21 metals, its reflectance near 633 nm missed the measured one by 4 percentage points in the median, but by 19 to 28 in copper, TiN and AuAl₂, and in an earlier test by 38 in VN."}, "notes": ["The spectrum is that of independent particles, without local fields or spin–orbit coupling. The free electrons' damping isn't calculated, but taken as 0.1 eV. The transitions between bands are smeared by 0.1 eV, and their lifetimes, which would smooth peaks and dips, are left out.", "A reflectance is a flat surface's at normal incidence, and the colour is that of its mirror reflection in daylight. They and ε are means over polarisations. The film is free-standing and has that mean ε, and the sunlight is AM1.5G. The sphere is far smaller than the wavelength, and a value for a range is a mean over photon energy.", "The lowest plasmon is taken as the first energy at which ε₁ rises through zero with an ε₂ under 2, or under 5 if that zero is sharp. The strongest peak of energy loss can lie far higher. Over 8 eV ε₁ often grazes zero, so the plasmon can be many eV wide, and another zero could have counted. Its energy hasn't been tested against measurement."], "structure": {"cell": {"a": 14.685, "b": 4.28, "c": 5.572, "beta": 111.06}, "sites": [["Hf", "4i", 0.1966, 0, 0.1245], ["Hf", "4i", 0.4185, 0, 0.6586], ["Rh", "2a", 0, 0, 0], ["Rh", "2c", 0, 0, 0.5], ["Rh", "4i", 0.2048, 0, 0.6182], ["Rh", "4i", 0.3852, 0, 0.1476]], "relaxed_in": "r²SCAN", "starting_structure": "a guess, made by putting other elements into another crystal's structure, and relaxing or resizing it with learned potentials"}, "values": {"unscreened_plasma_energy_of_free_electrons_eV": 3.18, "least_unscreened_plasma_energy_over_polarisations_eV": 2.89, "polarisation_of_plasmon_and_onset": "in the direction in which the crystal conducts best", "lowest_plasmon_eV": 10.77, "interband_onset_eV": null, "reflectance_percent": {"450 nm": 46, "550 nm": 50, "633 nm": 53, "650 nm": 53}, "permittivity_at_633_nm": {"ε1": 3.9, "ε2": 22}, "interband_ε2": {"0.5 eV": 58, "0.75 eV": 43, "1 eV": 40, "1.25 eV": 35, "1.5 eV": 27, "2 eV": 22, "3 eV": 17, "5 eV": 14}, "colour_CIELAB": {"L*": 76, "a*": 1, "b*": 4, "C*": 4}, "sunlight_absorbed_by_an_opaque_piece_percent": 45, "daylight_through_a_10_nm_film_percent": 23, "width_of_hyperbolic_range_eV": 0.0, "absorption_of_a_small_sphere_in_water_um2_per_um3": {"400 to 700 nm": 12, "700 to 1350 nm": 4.5}, "mean_interband_ε2_from_800_to_2500_nm": 39}, "ground_state": {"method": "r²SCAN", "program": "dft", "energy_above_hull_meV_per_atom": 0, "magnetic_order": "none"}, "notes_on_the_results": {"notes": ["The free electrons' plasma energy is 3.18 eV (3.5 at 8° from c, 3.1 nearly perpendicular to the bc plane and 2.9 along b). The plasmon is given for light polarised in the direction in which the crystal conducts best. That polarisation's ε₁ first rises through zero at 0.55 eV, but with an ε₂ of 45 that is too damped to count as a plasmon. The lowest zero that is sharp, or has little loss, is the plasmon at 10.77 eV.", "For light polarised in the direction in which the crystal conducts best, the ε₂ of the transitions between bands is already over 1 at 0.3 eV, the lowest energy that is looked at, so no onset is given. A clear window, in which it stays under 1 just above the plasmon, is looked for only where the plasmon lies under 5 eV.", "At 633 nm, depending on the polarisation, the reflectance runs from 50 to 55%, a contrast of 6 points by the unrounded values.", "The absorption of a small sphere of it in water has no strong, clear peak between 0.5 and 5 eV, but rises to 37 μm² per μm³ by 5 eV. The sphere's plasmon needs ε₁ near −3.5 and a small ε₂.", "From 3.74 eV to 4.90 eV, ε₁ is negative for one polarisation and positive for another, and that is the widest of several such stretches. But to count as hyperbolic it has to be larger in size than ε₂ in both, and no such range is 0.05 eV wide. Within that stretch it comes nearest at 4.36 eV, where ε is −2.0 + 14i along b and 2.9 + 16i nearly perpendicular to the bc plane."]}, "run_times": {"this_property": ["r²SCAN single point with independent-particle optics (10 atoms, 384 k-points, 204 bands, k·p interpolation between the k-points): 1.9 min on 16 vCPUs (AMD EPYC)."]}}